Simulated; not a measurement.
{"material": "amorphous B₅₀Si₅₀ at 2.318 g/cm³", "nominal_atomic_percent": {"B": 50.0, "Si": 50.0}, "how_its_cells_were_made": "Learned potentials (NEPs) cooled 6 melts of about 100 atoms (starting temperature 2300 to 2600 K) at 4.9 to 21 K/ps, at the stated density. Of several coolings of each, the amorphous one of lowest energy was annealed by the learned potential PET-MAD. The amorphous ones were 6 from NEP89. VASP, in r²SCAN+rVV10 without spin, then relaxed each glass's atoms at 0 K. Springs hindered gas molecules from forming while it was hot. The density is an input. So fast a quench leaves far more dangling bonds than a real film has, and the composition may really crystallise or unmix.", "cell": "Number 4 of 6. One cell's values scatter about the glass's.", "atoms_in_the_cell": {"B": 50, "Si": 50}, "structure": {"method": "A learned potential's quench, last relaxed in r²SCAN+rVV10 by our DFT code.", "cubic_cell_side_angstrom": 11.169, "positions_angstrom": {"B": [[6.18, 10.34, 0.31], [3.58, 8.5, 8.85], [3.21, 6.95, 9.86], [7.15, 10.4, 10.07], [1.89, 9.51, 11.11], [8.93, 5.9, 7.41], [7.42, 2.92, 1.3], [7.52, 0.84, 9.56], [9.71, 2.76, 9.45], [6.0, 6.63, 7.39], [2.96, 0.05, 7.13], [6.88, 2.61, 4.37], [8.75, 10.74, 9.66], [9.14, 1.15, 9.03], [3.76, 10.38, 5.75], [7.26, 5.46, 7.7], [8.07, 2.92, 5.69], [1.21, 7.21, 7.75], [2.38, 10.0, 8.25], [9.52, 3.6, 5.11], [3.75, 1.56, 7.71], [10.66, 1.76, 8.4], [8.93, 0.75, 4.04], [2.35, 8.48, 7.46], [6.6, 0.26, 5.75], [7.98, 2.47, 9.13], [6.68, 3.46, 2.8], [7.45, 6.52, 6.45], [0.34, 9.0, 10.23], [6.57, 8.82, 10.45], [10.79, 3.56, 8.36], [3.33, 8.52, 10.63], [7.76, 1.32, 5.27], [6.06, 0.51, 10.36], [5.17, 10.34, 1.7], [9.38, 1.8, 5.36], [8.16, 4.19, 2.09], [9.73, 1.47, 2.79], [0.82, 9.07, 8.3], [3.06, 10.03, 9.88], [6.86, 10.72, 1.85], [1.37, 10.32, 9.67], [7.98, 4.09, 4.03], [2.89, 6.92, 8.14], [6.67, 9.73, 5.1], [5.11, 6.77, 1.49], [0.27, 7.54, 9.23], [5.25, 10.8, 5.16], [9.1, 2.68, 1.6], [1.65, 6.3, 9.17]], "Si": [[10.87, 0.48, 1.36], [10.14, 6.79, 4.55], [1.53, 7.42, 10.98], [10.35, 4.61, 6.65], [3.65, 0.45, 2.04], [6.8, 7.15, 2.63], [1.83, 0.49, 5.41], [10.5, 2.63, 0.15], [10.64, 5.95, 2.48], [0.77, 6.2, 6.01], [4.64, 3.99, 2.86], [4.94, 2.89, 4.86], [9.98, 3.74, 3.17], [3.63, 6.09, 2.73], [1.38, 3.76, 0.49], [4.95, 8.59, 0.59], [1.25, 9.78, 4.02], [8.54, 6.07, 1.36], [6.35, 6.22, 9.41], [2.82, 2.53, 9.19], [4.16, 5.81, 6.98], [6.63, 2.48, 10.69], [1.67, 10.45, 1.75], [3.4, 2.69, 1.31], [8.51, 10.0, 4.1], [5.09, 0.08, 7.21], [9.86, 9.92, 11.15], [4.3, 0.42, 9.52], [4.59, 5.8, 10.85], [1.57, 5.87, 1.54], [7.85, 6.07, 4.56], [0.91, 1.08, 9.65], [7.23, 3.44, 7.52], [4.78, 3.34, 7.16], [3.84, 0.97, 4.29], [6.12, 9.34, 3.22], [10.77, 1.0, 6.58], [8.01, 7.32, 10.6], [1.21, 4.35, 9.3], [8.73, 9.3, 8.08], [2.77, 8.69, 5.49], [3.02, 6.42, 5.0], [6.97, 8.52, 6.67], [10.44, 9.02, 4.87], [4.5, 3.46, 10.58], [9.53, 7.17, 8.84], [10.66, 9.84, 6.99], [7.55, 1.32, 2.55], [5.58, 8.57, 8.61], [8.33, 9.26, 1.87]]}}, "density": {"method": "It's an input.", "g_per_cm3": 2.32}, "pressure": {"method": "The static pressure at that density, in r²SCAN+rVV10 by our DFT code.", "known_error": "It was within 1.5 GPa of VASP's in 19 films. It depends on the quench, and isn't a prediction of a deposited film's stress.", "gpa": -0.7}, "thermal_conductivity": {"method": "Calculated by the harmonic theory of Allen and Feldman, in r²SCAN+rVV10 without spin, by our plane-wave PAW DFT code. That relaxed the cell's atoms again at its volume, to 0.003 eV/Å, and found its force constants by perturbation theory, at 500 eV and the k-point (¼, ¼, ¼). They were interpolated to 4×4×4 wavevectors. The long-ranged forces of the Born charges are left out in this cell, where the filled and empty levels at that k-point, which may be a defect's, lie within 0.5 eV, and the levels there are smeared by 0.05 eV. A mode's diffusivity sums its couplings to the others by the heat flux, and we gave that sum's delta function a Gaussian's standard deviation of 1.4 meV, which is four spacings of the lower half of the modes. The modes have Bose–Einstein statistics, and the structure is frozen at every temperature. Anharmonicity, the long free paths of sound waves, any electrons' heat and a film's interfaces are left out.", "known_error": "It failed its check, and can read far too low. For 17 films of silicon nitride, silicon and carbon at room temperature, it gave a median 0.7 of the measured value, and 0.4 to 1.0 for eight in ten. It told them apart no better than one constant does. Hydrogenated silicon came out at a third of the measured value, and a bulk diamond-like carbon at under a tenth. Three carbon films read 0.8 to 1.5 at room temperature, and 0.4 to 0.9 at 100 K.", "cautions": ["Some of these results are doubtful; see the notes after them."], "at_300_k_w_per_m_k": 0.765, "along_x_y_and_z_at_300_k_w_per_m_k": [0.784, 0.706, 0.804], "by_temperature_w_per_m_k": {"100 K": 0.403, "150 K": 0.564, "200 K": 0.663, "250 K": 0.725, "300 K": 0.765, "400 K": 0.81, "500 K": 0.834, "600 K": 0.847}, "notes_on_the_results": {"cautions": ["In this cell, halving or doubling the Gaussian changes the value at 100 K by 17%."]}}, "run_times": ["r²SCAN+rVV10 relaxation, perturbation theory and Allen–Feldman sums in our DFT code (100 atoms): 432 s on 16 vCPUs (AMD EPYC)."]}